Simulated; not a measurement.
{"formula": "Rb2AgYF6", "space_group": "P2_1/c", "property": "relaxed structure and formation energy", "method": {"name": "r²SCAN", "program": "dft", "known_error": "On oxides and halides in our tests, it missed measured formation enthalpies by 0.07 eV per atom and volumes by 1% on average. Its competing phases and elements may have used any of our builds. Put on one zero, their energies agreed within 0.13 meV per atom in nine of ten, but about one magnetic run in fifty ended in another state."}, "notes": ["A learned potential took the relaxation's first steps, and DFT finished it. No distortion of lower symmetry was looked for, except any that an order of spins or orbitals brings, so the crystal may be unstable against one.", "The hull is built from a list of measured and predicted phases of these elements, in the same method. Most of those were relaxed by a learned potential and then loosely by DFT, which in a few left the potential's cell as it was.", "In our tests the cohesive energies of 22 transition metals missed by 0.4 eV per atom on average, and a compound carries its elements' errors in proportion.", "A label such as F1 counts that element's sites, in the structure's order.", "The formation energy is relative to bcc Rb, fcc Ag, hcp Y (ferromagnetic in r²SCAN, unlike the real metal; the moments lower that metal by about 40 meV per Y atom) and F₂ molecules.", "r²SCAN puts Cu's and Ag's filled d levels too high, so such a compound's gap is typically 1 to 2 eV too narrow, and can close."], "values": {"formation_energy_eV_per_atom": -3.191, "energy_above_hull_meV_per_atom": 39, "cohesive_energy_eV_per_atom": 4.57, "band_gap_eV": 3.61, "gap_is_direct": false, "least_direct_gap_eV": 3.76, "density_g_per_cm3": 4.32, "volume_Å3_per_atom": 18.51, "magnetic_order": "none", "dimensions_of_bonding": 3, "is_polar": false, "nearest_neighbours_Å": {"Y–F": 2.17, "Ag–F": 2.43, "Rb–F": 2.82}, "neighbours": {"Rb": "10 F (8 at 2.82 to 3.18 and 2 at 3.59 to 3.61 Å) [2 more F at 3.79 Å]", "Ag": "6 F (2 at 2.43, 2 at 2.45 and 2 at 2.46 Å) [AgF₆ octahedron]", "Y": "6 F at 2.17 Å [YF₆ octahedron]", "F1": "1 Y at 2.17 Å, 1 Ag at 2.45 Å and 3 Rb (1 at 2.84, 1 at 3.10 and 1 at 3.15 Å)", "F2": "1 Y at 2.17 Å, 1 Ag at 2.46 Å and 3 Rb (1 at 2.83, 1 at 3.09 and 1 at 3.18 Å)", "F3": "1 Y at 2.17 Å, 1 Ag at 2.43 Å and 4 Rb (2 at 2.82 to 2.92 and 2 at 3.59 to 3.61 Å)"}, "shortest_distances_of_other_pairs_Å": {"Rb–Ag": 3.75, "Rb–Y": 3.76}, "lowest_mixture_of_other_formulas": [{"formula": "Rb2YF5", "space_group": "Pnma", "share_of_atoms": 0.72, "formation_energy_eV_per_atom": -3.746, "structure_is_by_analogy": true}, {"formula": "Ag5F4", "space_group": "C2/m", "share_of_atoms": 0.15, "formation_energy_eV_per_atom": -1.064, "structure_is_from": "our own calculations"}, {"formula": "RbAgF3", "space_group": "I4/mcm", "share_of_atoms": 0.083, "formation_energy_eV_per_atom": -2.067, "structure_is_from": "the Materials Project"}, {"formula": "RbY3F10", "space_group": "P6_3mc", "share_of_atoms": 0.047, "formation_energy_eV_per_atom": -4.303}], "energy_above_that_mixture_meV_per_atom": 39}, "structure": {"cell": {"a": 6.391, "b": 6.427, "c": 11.026, "beta": 125.18}, "sites": [["Rb", "4e", 0.2419, 0.0332, 0.7491], ["Ag", "2a", 0, 0, 0], ["Y", "2d", 0.5, 0, 0.5], ["F", "4e", 0.1968, 0.199, 0.4664], ["F", "4e", 0.2658, 0.7301, 0.462], ["F", "4e", 0.3338, 0.02, 0.2649]], "relaxed_in": "r²SCAN", "before_relaxation": {"source": "a calculated one from the Open Quantum Materials Database", "space_group": "P2_1/c", "cell": {"a": 6.247, "b": 6.391, "c": 10.792, "beta": 124.8}, "sites": [["Rb", "4e", 0.2373, 0.0472, 0.7496], ["Ag", "2a", 0, 0, 0], ["Y", "2d", 0.5, 0, 0.5], ["F", "4e", 0.1792, 0.1901, 0.4611], ["F", "4e", 0.2703, 0.721, 0.4564], ["F", "4e", 0.3437, 0.0228, 0.2622]]}}, "notes_on_the_results": {"notes": ["Through its 6 F, Ag shares corners with 6 Y. Through its 6 F, Y shares corners with 6 Ag. That count leaves out Rb.", "Another structure of this formula, one from the Materials Project in space group Fm-3m, lies 14 meV per atom above the crystal.", "No moments survive from a start with parallel spins.", "The band gap is indirect, from the zone-boundary point k = (0, 0.5, 0.5) to Γ. The least direct gap lies at Γ. Here k is in the reciprocal axes of the conventional cell."]}, "run_times": {"relaxation_and_ground_state": ["The learned potential PET-MAD, first guess at the structure, which DFT may not use (20 atoms): 13 s on 4 vCPUs (AMD EPYC).", "r²SCAN single point (20 atoms, 24 k-points, spin-polarised): 37 s on 4 vCPUs (Intel Xeon).", "r²SCAN single point (20 atoms, 96 k-points): 16 s on 16 vCPUs (Intel Xeon).", "r²SCAN relaxation (20 atoms, 24 k-points, 5 steps): 7 s on 16 vCPUs (AMD EPYC).", "r²SCAN single point with band energies, 2 runs (20 atoms, 24 k-points): 15 s (bands at 85 k-points) and 18 s (bands at 34 k-points) on 16 vCPUs (Intel Xeon).", "Together these used 18 vCPU-minutes."]}}